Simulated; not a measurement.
{"title": "A matched pair for the selective deposition of Mo: Mo(cht)(CO)₃, with aniline as the inhibitor, on Mo(110) and on Si₃N₄", "precursor": "Mo(cht)(CO)₃ [tricarbonyl(cycloheptatriene)molybdenum]", "inhibitor": "aniline", "co-reactant": "H₂ [hydrogen]", "series": ["Selective deposition: each precursor, after aniline, on two surfaces. The first is bare Mo(110), and the second is amorphous Si₃N₄ with 4.3 NH₂ and 4.3 NH per nm²", "Selective deposition: Mo(cht)(CO)₃ [tricarbonyl(cycloheptatriene)molybdenum], after each inhibitor, on two surfaces. The first is bare Mo(110), and the second is amorphous Si₃N₄ with 4.3 NH₂ and 4.3 NH per nm²"], "method": "Plane-wave PAW DFT, on periodic slabs. Learned potentials quenched any glass and proposed the poses and paths, and r²SCAN+rVV10 refined the lowest, so it gives the structures, bond lengths and charges. The other functionals' energies are single points on those structures, with hybrids only where the slab has a gap. A lower pose or path may exist, and only a few sorts of first reaction were searched. On a layer those were up to three sorts at what is left of the surface, and one attack on the inhibitor.", "known_errors": "Such calculations failed our test of whether they predict a measured selectivity. A kinetic rule, which we fixed beforehand, turned their energies into a call of growth on one surface, on the other, or with no selectivity. It was right for 22 of 50 published cases (44%), where always saying “no selectivity” is right for 25. Of the 25 selective cases it got 6 and had 3 backwards, and it called 9 of the other 25 selective. Where all the functionals agreed it was right for 19 of 38. On 24 further cases it got 11, as does that same guess. This tests the slabs, the energies and that rule together, and says nothing of any one energy's accuracy. The simpler comparisons of rates that are given here weren't tested themselves, and neither they nor the methods' agreement should be read as a forecast of whether or where a film grows. Each surface is one small, ideal patch, which is taken to stay as it is. A rate is that of the most reactive site that was found, however scarce, so a face with few such sites can seem as reactive as one with many. Steps, grain boundaries, dirt, later reactions, the precursor's decomposition in the gas and the growth of nuclei are left out, so a ratio of first steps' rates isn't a film's selectivity. This method's transition states missed our check against measurements: r²SCAN+rVV10 put 18 of 19, mostly of small molecules on silicon and metals, lower against the gas than experiments do, and was off by 0.38 eV on average (76% of their mean size, or 3.7 decades in a rate at 250 °C), and rev-vdW-DF2 by 0.30 eV (59%). A second check judged r²SCAN+rVV10's mean errors by pass marks that we fixed beforehand. Its measurements are mostly of small molecules, and its desorptions mostly of weakly bound ones, near 200 K. The 55 free-energy barriers to desorption from metals were 22% off, mostly too high, which passes, but is no better than guessing one value for all (rev-vdW-DF2 was 30% off, mostly too low, and misses). Without Au and Ag r²SCAN+rVV10's error is 32%, which would miss. The 31 on bare oxides and graphite were 18% off, which passes (rev-vdW-DF2 was 29% off, and misses). The 20 prefactors of desorption were 1.5 decades off, mostly too high, which only just passes, but is no better than guessing one value for all. The 16 free-energy barriers to a first reaction on metals were 26% off, mostly too low, which misses (rev-vdW-DF2 was 26% off, mostly too low, and misses). The 14 free-energy barriers to a layer's decomposition on metals were 51% off, mostly too high, which misses, and is no better than guessing one value for all (rev-vdW-DF2 was 50% off, and misses). The worst was four times too high, in a perfect layer that left its fragments no free site, and 3 more layers gave no value. The 10 chances that a precursor reacts at a collision were 4.2 decades off, too high in 8, which misses, and is no better than guessing one value for all (rev-vdW-DF2 was 4.0 decades off, too high in 8, and misses). About half of those references are our estimates from the dose that saturates a face, whereas the calculation is for its best site. The 12 chances that H₂ or CH₄ reacts at a collision with a metal were 1.6 decades off, too high in 12, which passes (rev-vdW-DF2 was 1.0 decades off, too high in 10, and passes). The 43 full layers' densities were 27% off, which misses. On metals the outcome was right for 42 of 43 molecules that react on heating, and 18 of 27 that leave whole, which misses. Another 5 of its slowest cases hadn't ended. No rate was checked for a precursor of Mo, Ru or Hf, on a native oxide, or for any precursor on a layer. The Si₃N₄ slab isn't in its lowest form. The values here count from the slab as it was prepared, unless they say otherwise.", "definitions": "Energies are electronic ones, in eV, with no zero-point term. A binding energy, a top and a reaction energy count from the surface and the molecule apart, and are negative where they lie lower. A reaction's top is its highest saddle, or what stands in for one, and its products may lie higher still. Its barrier is that top above the whole molecule's bound state, as it's given. No barrier was searched between that state and the gas or a path's start, so the desorption barrier is taken as the binding's size. A reaction's values are those of the site where its path was followed, and its product may lie lower at another. A table of the fastest reaction's rates takes each method's own fastest at each temperature. But on a layer each reaction's way in from the gas was followed too, and gives the top where it's the harder step. A layer's loss counts from the intact layer, with any co-reactant apart. It's that of one of the better-held molecules, so a weaker one may go sooner, and the last ones later. A method that has no value for it is given r²SCAN+rVV10's in the fates. Those and the uptakes are a freshly dosed layer's, before any co-reactant. A star marks what is bound to the surface, and ·H a molecule or ligand that has taken up a hydrogen.", "rates": {"about": "Rates are by transition-state theory, from each named method's energies on r²SCAN+rVV10's structures, with a value for each temperature. The spread is the range of the methods' logarithms. rev-vdW-DF2 and optB88-vdW are close kin, so their agreement shows little. Gases are ideal, with their translation, rigid rotation, symmetry number and spin. Calculated vibrations are r²SCAN+rVV10's harmonic ones, of the whole molecule and of the surface's light atoms that it engages. A small imaginary one counts as real, and any under 50 cm⁻¹ is raised to that. Estimated vibrations come from a rule of ours, which turns a gas's rigid motions into soft vibrations and is fitted to calculated ones, so their prefactors are only typical ones. On 919 calculated states, most of them outside that fit, it misses the free energy's thermal part by 12% on average (about 13-fold in a rate at 280 °C), and by far more with bulky ligands, so it's shifted to match a like calculated state where there is one. For a bulky precursor that is bonded or reacting on an insulator's layer, that shift instead comes from fits of ours to how tightly its structure is held, made on about 4,000 calculated states. With each face left out in turn, they miss those states' thermal part by 5% on average (about threefold in a rate at 250 °C). They're less sure in the most crowded states, and at a top that is no saddle. On a conductor's layer the same fits are used, and are less sure, since they were made on insulators. They're corrected there by half of their mean miss on the clean face, for that precursor or else for others. Every site is taken to cover 0.2 nm², to match the calculated one, to ignore its neighbours and to trap each molecule that strikes it while it's empty. Desorption follows from that by detailed balance. “At once” marks a constant over kT/h, about 10¹³ s⁻¹, where this theory fails and no spread is given. A reaction's rate is how fast an unreacted site is converted for good, if that were its only reaction. A product can fall back until its by-product leaves, or until a further step uses it up, which is assumed to take a second. Only the time that a site spends unreacted is counted, so a rate can exceed that step's. A layer's group that leaves as a molecule counts as lost only once it's in the gas. An H atom that splits off an arriving molecule on a metal is assumed not to return. The rate includes the wait for a molecule, so it can't exceed the collisions, and methods that all reach that limit may still differ on the barrier. Tunnelling, other conformers and a weakly bound molecule's free gliding are left out, so the spread isn't the whole error. These are single steps on an ideal face, and not rates of growth.", "celsius": [150, 250, 350], "pressures_Pa": {"precursor": 10, "inhibitor": 100, "co-reactant": 100}}, "surfaces": {"Mo(110)": {"is": "bare Mo(110)", "work_function_eV": {"r²SCAN+rVV10": 4.74}}, "Si₃N₄": {"is": "amorphous Si₃N₄ with 4.3 NH₂ and 4.3 NH per nm²", "note": "This is one patch of 1.2 nm² of one glass, whose sites differ from each other and from other patches'. Its top has tetrahedra that share an edge, which may be unusually reactive.", "slab's_band_edges_from_the_vacuum_eV": {"r²SCAN+rVV10": {"highest_filled": -4.53, "lowest_empty": -0.76}, "HSE06-D3(BJ)": {"highest_filled": -5.15, "lowest_empty": -0.75}}}}, "precursor_on_the_clean_surfaces": {"Mo(110)": {"doubts": ["Some of these results are doubtful; see the notes after them."], "whole_molecule": {"held_by": "4 bonds between its Mo and the face's Mo, 10 bonds between its C and the face's Mo and 4 bonds between its O and the face's Mo", "shortest_distances_Å": {"its Mo to the face's Mo": 2.72, "its C to the face's Mo": 2.2, "its O to the face's Mo": 2.12}, "its_most_stretched_bond": "Mo–C, by 48%", "bader_charge_of_the_bound_molecule_e": -2.9, "binding_energy_eV": {"r²SCAN+rVV10": -5.95, "rev-vdW-DF2": -5.33, "optB88-vdW": -4.95, "spread": "1.00 eV (17%)"}, "vibrations": "calculated", "desorption": {"log10_prefactor_per_second_at_250_C": 20.7, "log10_rate_constant_per_second": {"r²SCAN+rVV10": [-52.1, -38.1, -28.7], "rev-vdW-DF2": [-44.7, -32.1, -23.7], "optB88-vdW": [-40.2, -28.5, -20.6], "spread": [11.9, 9.6, 8.1]}}}, "fastest_reaction_by_r²SCAN+rVV10_at_250_C": {"equation": "Mo(cht)(CO)₃ → Mo(cht)(CO)₂* + CO*", "doubts": ["Some of these results are doubtful; see the notes after them."], "sort": "scission of its Mo–CO bond", "lengths_at_its_top_Å": {"Mo–C, parting": 2.58}, "bader_charge_of_the_gas's_atoms_at_its_end_e": -3.26, "reaction_energy_eV": {"r²SCAN+rVV10": -6.26, "rev-vdW-DF2": -5.57, "optB88-vdW": -5.29, "spread": "0.97 eV (15%)"}, "vibrations": "calculated", "log10_prefactor_per_second_at_250_C": 12.4, "notes_on_the_results": {"doubts": ["By r²SCAN+rVV10 at 250 °C its product mostly falls back, so its rate rests on the assumed further step, and would be higher if that is quicker, as when its parts move apart on the metal or one of them desorbs.", "One of its bonds parts where no saddle was located, so its saddle is that of another stage.", "Its reaction energy is that of a lower form of the product, to which no way was calculated."]}}, "notes_on_the_results": {"doubts": ["The bound molecule has a bond far longer than in the gas (Mo–C, by 48%), so it's only loosely called whole. Its binding, and the barriers that count from it, are those of a molecule that has already opened or partly come apart."]}}}, "inhibitor_on_the_clean_surfaces": {"Mo(110)": {"whole_molecule": {"held_by": "10 bonds between its C and the face's Mo and 1 bond between its N and the face's Mo", "shortest_distances_Å": {"its C to the face's Mo": 2.2, "its N to the face's Mo": 2.3}, "its_most_stretched_bond": "C–C, by 5%", "bader_charge_of_the_bound_molecule_e": -0.97, "binding_energy_eV": {"r²SCAN+rVV10": -3.47, "rev-vdW-DF2": -3.16, "optB88-vdW": -2.94, "spread": "0.53 eV (15%)"}, "vibrations": "calculated", "desorption": {"log10_prefactor_per_second_at_250_C": 19.2, "log10_rate_constant_per_second": {"r²SCAN+rVV10": [-22.3, -14.3, -9.0], "rev-vdW-DF2": [-18.6, -11.3, -6.4], "optB88-vdW": [-16.0, -9.2, -4.7], "spread": [6.3, 5.1, 4.3]}}}, "fastest_reaction_by_r²SCAN+rVV10_at_250_C": {"equation": "aniline → NHPh* + H*, by N–H scission", "doubts": ["Some of these results are doubtful; see the notes after them."], "sort": "scission of its N–H bond", "lengths_at_its_top_Å": {"N–H, parting": 1.4}, "bader_charge_of_the_gas's_atoms_at_its_end_e": -1.69, "vibrations": "calculated", "log10_prefactor_per_second_at_250_C": 13.4, "notes_on_the_results": {"doubts": ["By r²SCAN+rVV10 at 250 °C its H could return within a second, so its rate holds only if that H is carried off.", "Its reaction energy is that of a lower form of the product, to which no way was calculated."]}}, "other_reactions": [{"equation": "aniline → C₆H₆N* + H*, by C–H scission"}]}, "Si₃N₄": {"cell": "1.16 nm², 105 atoms before the gas, 1×1 k-points and 510 eV", "whole_molecule": {"held_by": "1 hydrogen bond between its H and the face's N", "shortest_distances_Å": {"its H to the face's N": 2.11}, "bader_charge_of_the_bound_molecule_e": -0.02, "binding_energy_eV": {"r²SCAN+rVV10": -0.89, "rev-vdW-DF2": -0.82, "optB88-vdW": -0.97, "HSE06-D3(BJ)": -0.98, "ωB97M-V": -0.91, "spread": "0.16 eV (18%)"}, "vibrations": "calculated", "desorption": {"log10_prefactor_per_second_at_250_C": 17.1, "log10_rate_constant_per_second": {"r²SCAN+rVV10": [7.8, 9.6, 10.8], "rev-vdW-DF2": [8.7, 10.3, 11.4], "optB88-vdW": [6.8, 8.8, 10.1], "HSE06-D3(BJ)": [6.8, 8.8, 10.1], "ωB97M-V": [7.6, 9.4, 10.7], "spread": [1.9, 1.5, 1.3]}}}, "fastest_reaction_by_r²SCAN+rVV10_at_250_C": {"equation": "aniline → NHPh* + H*, by N–H scission, opening one of the face's Si–N bonds", "sort": "scission of its N–H bond", "lengths_at_its_top_Å": {"N–H, parting": 1.36, "N–Si, parting": 1.89, "H–N, forming": 1.26, "N–Si, forming": 2.05}, "bader_charge_of_the_gas's_atoms_at_its_end_e": -0.46, "vibrations": "calculated", "log10_prefactor_per_second_at_250_C": 11.9}, "other_reactions": [{"equation": "NH₂* + aniline → NHPh* + NH₃", "r²SCAN+rVV10": {"reaction_energy_with_the_by_product_in_the_gas_eV": -0.27}}]}}, "inhibitor_layers": {"Mo(110)": {"form": "a layer of C₆H₆N from aniline, held by N–Mo and C–Mo bonds (aniline → C₆H₆N* + ½ H₂)", "molecules_in_the_cell": 4, "molecules_per_nm2": 2.6, "height_Å": 2.8, "bonds_to_the_face": {"N–Mo": {"for_each_molecule": 2.2, "mean_Å": 2.29}, "C–Mo": {"for_each_molecule": 9.5, "mean_Å": 2.43}}, "share_of_the_face_hidden_from_above": 0.93, "widest_opening_from_above_Å": 1.1, "widest_opening_with_one_missing_Å": 4.7, "energy_of_adding_the_first_eV": {"r²SCAN+rVV10": -3.3, "rev-vdW-DF2": -3.06, "optB88-vdW": -2.84, "spread": "0.46 eV (14%)"}, "loss_by_H₂": {"equation": "C₆H₆N* + H₂ → aniline + H*", "doubts": ["Some of these results are doubtful; see the notes after them."], "note": "In r²SCAN+rVV10 its top is crossed far faster than this, and the rate is set by the escape of what leaves.", "reaction_energy_with_the_by_product_adsorbed_eV": {"r²SCAN+rVV10": -0.27, "rev-vdW-DF2": -0.11, "optB88-vdW": -0.04, "spread": "0.23 eV (85%)"}, "reaction_energy_with_the_by_product_in_the_gas_eV": {"r²SCAN+rVV10": 2.42, "rev-vdW-DF2": 2.2, "optB88-vdW": 2.02, "spread": "0.40 eV (17%)"}, "the_same_with_the_product_settled_to_a_lower_form_which_the_rates_do_not_use_eV": {"r²SCAN+rVV10": 2.03, "rev-vdW-DF2": 1.83, "optB88-vdW": 1.66, "spread": "0.37 eV (18%)"}, "vibrations": "calculated", "notes_on_the_results": {"doubts": ["A stretch of its way has no located saddle, and a higher one may lie there.", "One of its bonds parts where no saddle was located, so its saddle is that of another stage.", "The layer is crowded, in that its weakest molecule gains 0.5 eV less than a lone one in r²SCAN+rVV10. Any one molecule's loss can relieve that, so a fast loss may only thin the layer."]}}}, "Si₃N₄": {"no_layer": "No layer was built, since by r²SCAN+rVV10 the whole molecule leaves within a second even at 100 °C, and no reaction that was found would leave a lasting product within an hour at 1 kPa and up to 400 °C."}}, "precursor_on_a_full_layer": {"Mo(110)": {"cell": "1.54 nm², with 140 atoms in the slab and its layer, 2×2 k-points and a cutoff of 540 eV", "not_searched": ["No attack on the inhibitor was searched, since none of the usual sorts suits it and this precursor."], "whole_molecule": {"held_by": "no bond or hydrogen bond, going by distances", "shortest_distances_Å": {"its O to an inhibitor's H": 2.37}, "height_of_its_Mo_above_the_undisturbed_layer's_highest_heavy_atom_Å": 3.9, "bader_charge_of_the_bound_molecule_e": -0.07, "binding_energy_eV": {"r²SCAN+rVV10": -0.75, "rev-vdW-DF2": -0.62, "optB88-vdW": -0.82, "spread": "0.20 eV (27%)"}, "vibrations": "estimated", "desorption": {"log10_prefactor_per_second_at_250_C": 17.9, "log10_rate_constant_per_second": {"r²SCAN+rVV10": [10.4, 11.8, 12.8], "rev-vdW-DF2": [11.9, "at once", "at once"], "optB88-vdW": [9.5, 11.1, 12.2], "spread": [2.4, null, null]}}}}}, "precursor_on_a_layer_with_one_molecule_missing": {"Mo(110)": {"cell": "1.54 nm², with 127 atoms in the slab and its layer, 2×2 k-points and a cutoff of 540 eV", "doubts": ["Some of these results are doubtful; see the notes after them."], "not_searched": ["No further reaction was searched, since in the learned potential the precursor reacts freely with the face itself."], "whole_molecule": {"held_by": "bonding of its C to the face's Mo, bonding of its O to the face's Mo, bonding of its Mo to the face's Mo and hydrogen bonding of its O to an inhibitor's H", "shortest_distances_Å": {"its O to the face's Mo": 2.06, "its C to the face's Mo": 2.13}, "height_of_its_Mo_above_the_undisturbed_layer's_highest_heavy_atom_Å": 0.2, "bader_charge_of_the_bound_molecule_e": -3.16, "binding_energy_eV": {"r²SCAN+rVV10": -5.34, "rev-vdW-DF2": -4.71, "optB88-vdW": -4.54, "spread": "0.80 eV (15%)"}, "vibrations": "estimated", "desorption": {"log10_prefactor_per_second_at_250_C": 21.0, "log10_rate_constant_per_second": {"r²SCAN+rVV10": [-42.3, -30.2, -22.0], "rev-vdW-DF2": [-34.8, -24.1, -16.9], "optB88-vdW": [-32.9, -22.6, -15.6], "spread": [9.4, 7.6, 6.4]}}}, "fastest_reaction_by_r²SCAN+rVV10_at_250_C": {"equation": "Mo(cht)(CO)₃ → Mo(cht)(CO)₂* + CO*", "doubts": ["Some of these results are doubtful; see the notes after them."], "sort": "scission of its Mo–CO bond", "lengths_at_its_top_Å": {"Mo–C, parting": 2.61}, "reaction_energy_eV": {"r²SCAN+rVV10": -4.31, "rev-vdW-DF2": -3.68, "optB88-vdW": -3.4, "spread": "0.91 eV (21%)"}, "vibrations": "estimated", "log10_prefactor_per_second_at_250_C": 12.8, "notes_on_the_results": {"doubts": ["By r²SCAN+rVV10 at 250 °C its product mostly falls back, so its rate rests on the assumed further step, and would be higher if that is quicker, as when its parts move apart on the metal or one of them desorbs.", "Its saddle wasn't followed down to the reactants and the products."]}}, "notes_on_the_results": {"doubts": ["It counts as whole here, but has taken so much charge from the surface that it has all but reacted."]}}}, "comparison": {"about": "These are calculated steps on ideal slabs, and no forecast of whether or where a film grows, even where the methods agree. A rule that we built on such steps called 22 of 50 published cases of selective deposition rightly (44%), where always saying “no selectivity” gets 25. What follows comes from the same states as the rates above. The precursor's uptake is how often an empty site gains it for at least a second. Where the bound molecule stays that long, every collision is assumed to count, less any that a calculated saddle before that state turns back. Otherwise it's the collisions times the chance of its likeliest reaction that leaves its central atom there. It has a range where a product can fall back or carry that atom off, or where the whole molecule, if it ignored its neighbours, would fill most sites but leaves within a second, as the further step that uses that state up takes a second or no time. Where r²SCAN+rVV10 has a by-product leave within that second, its calculated exit is the further step, and gives no range. By our own criterion the inhibitor stays where a lone molecule takes the layer's form within 100 s at 100 Pa, and then can't return to the gas within a second. A form that loses an H to a metal, or an acidic one to a bare metallic nitride's N or a metal's adsorbed O (whose hop to the metal is assumed), stays instead unless it's over 0.2 eV uphill in free energy, with that H adsorbed or gone as H₂ at 0.1 Pa, and always where we lack the H's energy. The layer is then taken to be complete, unless heat removes one of its molecules, or takes one over the top of a scission on a metal (other than a β hydrogen's), within a second, which may only thin it, and the precursor then has no rate. Nor has it where a form that wouldn't last crosses such a top, or loses one of two fragments other than H, sooner than it returns to the gas. Otherwise, where no form stays the surface is taken to be clean, though a few molecules may still break there, and where only another form does, whose layer wasn't calculated, the precursor has no rate. A layer is full by our own cut-off on what a further molecule gains, and a missing molecule's site is as it was before the inhibitor came. Further bonds, cross-links and reactions of a molecule's leftover ligands are left out, and only a few sorts of loss were searched. A form that has given off a by-product is assumed not to return, though on a hydroxylated oxide it might, by taking a neighbouring OH's proton.", "the_inhibitor's_fate": {"Mo(110)": {"note": "These leave out its decomposition, which has no calculated rate.", "r²SCAN+rVV10": ["stays unless it decomposes", "stays unless it decomposes", "stays unless it decomposes"], "rev-vdW-DF2": ["stays unless it decomposes", "stays unless it decomposes", "stays unless it decomposes"], "optB88-vdW": ["stays unless it decomposes", "stays unless it decomposes", "stays unless it decomposes"]}, "Si₃N₄": {"r²SCAN+rVV10": ["reacts too slowly to stay", "reacts too slowly to stay", "reacts too slowly to stay"], "rev-vdW-DF2": ["reacts too slowly to stay", "reacts too slowly to stay", "reacts too slowly to stay"], "optB88-vdW": ["reacts too slowly to stay", "reacts too slowly to stay", "reacts too slowly to stay"], "HSE06-D3(BJ)": ["reacts too slowly to stay", "reacts too slowly to stay", "reacts too slowly to stay"], "ωB97M-V": ["reacts too slowly to stay", "reacts too slowly to stay", "reacts too slowly to stay"]}}, "log10_of_the_precursor's_uptake_on_Mo(110)_over_that_on_Si₃N₄": {"without the inhibitor": {"r²SCAN+rVV10": ["6.9 to 13.5", "6.8 to 12.0", "6.7 to 11.0"], "rev-vdW-DF2": ["7.5 to 15.4", "7.3 to 13.5", "7.2 to 12.2"], "optB88-vdW": ["4.8 to 12.3", "5.1 to 11.0", "5.3 to 10.1"], "spread": [3.1, 2.5, 2.1]}}, "at_250_C": {"the inhibitor": "By r²SCAN+rVV10, on Mo(110) the inhibitor stays unless it decomposes, and on Si₃N₄ it reacts too slowly to stay. On Mo(110) no rate is given for the layer's loss by heat. The film's own surface is like Mo(110), so in this model further doses of the inhibitor would fare on the film as they do there.", "without the inhibitor": "By r²SCAN+rVV10, on Mo(110) the precursor binds by 5.9 eV and stays, and is assumed to be taken up at every collision, which is an upper limit, as any barrier on its way in is left out. On Mo(110) its bound state already has a bond far longer than in the gas, and so is partly reacted. On Si₃N₄ the precursor is taken up by reacting (Mo(cht)(CO)₃ → Mo(cht)(CO)₂* + CO), at about 10^-8 s⁻¹, or at very roughly 10^-3 s⁻¹ if the product of another path (N–H* + Mo(cht)(CO)₃ → N–Mo(CO)₃(cht·H)*), which can fall back, is used up at once. Its calculated uptake is at least tenfold faster on Mo(110) by all 3 methods."}}, "run_times": {"about": "Measured hours of all the calculations that this pair draws on, most of which other records share. A card is a GPU.", "programs": ["dft", "dft", "PET-MAD-S 1.6.0", "simple-dftd3 1.7"], "r²SCAN+rVV10": {"core_hours": 1278.69, "card_hours": 1.42}, "rev-vdW-DF2": {"core_hours": 140.17}, "optB88-vdW": {"core_hours": 126.38}, "HSE06-D3(BJ)": {"core_hours": 2.12, "card_hours": 0.1}, "ωB97M-V": {"core_hours": 11.55, "card_hours": 0.19}, "searches, and other runs": {"core_hours": 412.44, "card_hours": 0.26}}}